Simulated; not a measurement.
{"formula": "Ti5RhGa2", "space_group": "I4/mmm", "property": "magnetic moments under pressure", "method": {"name": "r²SCAN, from cells of slightly less and more volume with the shape and atoms relaxed, at 0 K", "program": "dft", "known_error": "In our tests of r²SCAN on three strongly magnetic metals, the net moment's fall with pressure was within 12% of the measured one in two of them, but three times too small in YFe₂, and in 29 crystals whose d ln m/d ln V was 1 or more, another meta-GGA found no magnetic order in half, and typically differed by a factor of two in the rest."}, "caution": "The crystal's structure or ground state is in some doubt; see the notes after the results.", "structure": {"cell": {"a": 4.546, "c": 12.042}, "sites": [["Ti", "2a", 0, 0, 0], ["Ti", "8g", 0, 0.5, 0.1219], ["Rh", "2b", 0, 0, 0.5], ["Ga", "4e", 0, 0, 0.2462]], "relaxed_in": "r²SCAN", "starting_structure": "a calculated one from the Alexandria database"}, "values": {"log_moment_slope_with_log_volume": 6.76, "hydrostatic_bulk_modulus_GPa": 137}, "ground_state": {"method": "r²SCAN", "program": "dft", "energy_above_hull_meV_per_atom": 126, "magnetic_order": "antiferromagnetic"}, "notes_on_the_results": {"notes": ["With 2% less and more volume (steps of 0.02 in ln V), and the shape and atoms relaxed, in the same magnetic order, the pressure changes by +2.86 and −2.61 GPa, which is a bulk modulus of 137 GPa. Each 1% of volume changes a by 0.28% and c by 0.44%.", "The integral of the spin density's size, which is 0.17 μB per atom, changes by −12.64% when squeezed and by +14.39% when stretched, so d ln m/d ln V is 6.76.", "The remaining notes are on the crystal's structure and ground state.", "Only some starts reach its moments, and DFT often gives such a metal moments that the real one lacks, so this one's may not be real."]}, "run_times": {"this_property": ["r²SCAN relaxation in a fixed cell, 9 runs (16 atoms, 392 k-points, spin-polarised): from 1.7 min (2 steps) to 4.2 min (3 steps) on 16 vCPUs (Intel Xeon), summing to 25 min."]}}